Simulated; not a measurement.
{"property": "adsorption energy", "adsorbate": "H2S", "adsorbate_name": "hydrogen sulfide", "adsorbate_formula": "H2S", "surface": "bare rutile GeO₂(110)", "series": ["Adsorption of the hydrides of Si, P, S and Cl on bare rutile GeO₂(110), changing the element", "Adsorption of H2S on the bare (110) faces of rutile oxides, changing the metal"], "definition": "The energy of the slab with one adsorbate, less those of the relaxed clean slab and the free adsorbate, so that a negative one means binding. It has no zero-point, thermal or spin–orbit term.", "method": "Plane-wave PAW DFT, with a dipole correction and Gaussian smearing of 0.01 eV, extrapolated to none. r²SCAN+rVV10 relaxed the slabs at a cutoff of 570 eV with the Γ point. rev-vdW-DF2, RPBE-D3, HSE06-D3 and ωB97M-V are self-consistent single points on those structures, at 510 eV (570 for ωB97M-V). D3 is the dftd3 library's, with zero damping for RPBE and Becke–Johnson damping for HSE06. The free adsorbate is in a box, at Γ. The DFT code's cutoffs are the middle of a smooth edge, and its single points have its search for lower electronic states. The slab's runs have no spin, and that with the adsorbate was tested for a magnetic state.", "slab": "The slab was cut from the bulk crystal, with 4 trilayers, of which the lowest 2 are held. Its back is bare and relaxed. Its cell has 96 O and 48 Ge, and one adsorbate on one side, which is 0.93 per nm².", "search": "The learned potential PET-MAD with D3 proposed poses from 80 starts and 24 further moves, and a second search proposed other sites for a product. DFT took a few steps in 16 trials, and went on to relax 9. The search was for the whole molecule, and didn't look for its reactions, whose products may lie much lower. Starts were put in contact, so a barrier may lie between the gas and a structure here.", "known_errors": "Against 25 measured energies of small molecules on bare MgO, TiO₂ and ZnO, r²SCAN+rVV10 passed our check. It missed them by 0.12 eV on average (20% of their mean), always binding too strongly, and changes between like cases by 0.08 eV (23%). The other methods' errors in the energies were 9% in rev-vdW-DF2, 17% in RPBE-D3, 24% in HSE06-D3 and 19% in ωB97M-V. None of those adsorbates split or took the slab's atoms, so this case counts as unchecked. In 76 adsorptions of molecules on silicon and, less often, its oxide and nitride, mostly weak ones, the mean differences from our values corrected to CCSD(T) were 8% (0.05 eV) for r²SCAN+rVV10, 10% for rev-vdW-DF2, 12% for ωB97M-V, 15% for RPBE-D3 and 17% for HSE06-D3. In 70 random cases, two searches that were at least as thorough as this one differed by over 0.05 eV in five (by up to 1.2 eV, or about 50%), and in a sixth only one of them found a minimum with the molecule whole. So a lower structure is missed in a few per cent or more. In 25 cases, 1.3 to 2 times the area moved the energy by 0.02 eV on average (1%), and 0.19 at most. In 27 cases on nine crystalline faces, a slab half as thick again moved it by 0.01 eV on average (1%) and 0.08 at most, but on rutile TiO₂(110) the thickness moved it by up to 0.3 eV (12%).", "notes": ["Binding on this face changes with the number of layers. On the bare slab, split water is bound about 0.1 eV (7%) more weakly than with five or six."], "outcome": "No start stayed whole when DFT relaxed it, even one that began with no bond to the surface, so there is no value for the whole adsorbate. The rest is for the lowest product of those starts or of the same at other sites, which needn't be the lowest that there is.", "energy_of_that_product_eV": {"r²SCAN+rVV10": -1.58, "rev-vdW-DF2": -1.38, "RPBE-D3": -1.28, "HSE06-D3": -1.65, "ωB97M-V": -1.56}, "agreement": "The 5 functionals agree on the sign. They span 0.37 eV, or 23% of r²SCAN+rVV10's value.", "in_r²SCAN+rVV10": {"geometry": {"about": "A bond here is a distance within 0.4 Å of the sum of two covalent radii, or 0.3 Å with H.", "binding": "It is split into SH (bonded to the surface's Ge) and H (bonded to the surface's O). Within the adsorbate 1 S–H bond opened.", "bonds_to_the_surface": {"adsorbate H (which had bonds to 1 S) to surface O (which had bonds to 2 Ge)": {"ang": [1.0], "bond_index_ICOBI": [0.69]}, "adsorbate S (which had bonds to 2 H) to surface Ge (which had bonds to 5 O)": {"ang": [2.29], "bond_index_ICOBI": [0.8]}}, "hydrogen_bonds_ang": [{"surface O–H···S": 2.18}], "height_of_its_lowest_S_over_the_outermost_O_ang": 1.15, "its_most_changed_bonds_free_and_adsorbed_ang": {"S–H": [[1.341, 1.344]]}, "largest_move_in_the_slab_but_for_H_ang": {"Ge": 0.34}, "shortest_distance_to_its_periodic_images_ang": 8.41}, "rVV10's_term_within_the_whole_eV": -0.23, "bader_charges_e": {"net_on_the_adsorbate's_atoms": 0.24, "at_its_closest_bonds_before_and_after": {"adsorbate H (which had bonds to 1 S)": [-0.03, 0.62], "surface O (which had bonds to 2 Ge)": [-1.23, -1.25], "adsorbate S (which had bonds to 2 H)": [0.06, -0.38], "surface Ge (which had bonds to 5 O)": [2.53, 2.35]}}, "dipole_of_the_free_adsorbate_debye": 1.01, "shift_of_the_vacuum_level_on_adsorption_eV": -0.38, "structure": {"about": "In Å, from the slab's nearest atom, with z along the outward normal.", "cell_ang": [[10.619, 0.0, 0.0], [3.333, 10.083, 0.0], [0.0, 0.0, 29.0]], "adsorbate": ["S 1.81 -2.26 1.14", "H 0.44 -0.64 0.63", "H 1.10 -3.37 1.41"], "nearest_atoms_of_the_slab": ["O 0.00 0.00 0.00", "Ge 1.82 -2.51 -1.13", "Ge -1.22 -0.88 -1.20", "Ge 1.23 0.89 -1.19", "O -0.10 -2.41 -1.27", "O 2.33 -0.66 -1.25", "O 1.28 -4.32 -1.20", "O -2.33 -1.66 -0.03", "O 2.31 1.70 -0.03", "O 3.72 -2.57 -1.25", "O -0.02 0.04 -2.41", "O 3.62 -5.00 -0.02", "Ge -0.53 -4.19 -1.50", "O -2.28 0.75 -1.17", "O 0.02 2.41 -1.17", "O 1.33 -6.71 0.01", "Ge 2.46 -5.85 -1.08", "Ge 4.15 -0.81 -1.50"]}}, "orbital_levels_from_the_vacuum_eV": {"about": "A thin slab's edges differ from a thick crystal's, and may be those of either face. An empty level within 1.2 eV of the vacuum is left out.", "r²SCAN+rVV10": {"clean_slab_over_the_whole_zone": {"highest_filled": -8.26, "lowest_empty": -5.97}, "free_adsorbate": {"highest_filled": -6.54}, "with_the_adsorbate_on_the_mesh": {"highest_filled": -7.3, "lowest_empty": -5.55, "shares_of_those_on_the_adsorbate": [0.83, 0.01]}}, "HSE06": {"clean_slab_over_the_whole_zone": {"highest_filled": -9.12, "lowest_empty": -5.63}, "free_adsorbate": {"highest_filled": -7.17}, "with_the_adsorbate_on_the_mesh": {"highest_filled": -7.86, "lowest_empty": -5.21, "shares_of_those_on_the_adsorbate": [0.85, 0.01]}}}, "runs_below": "They are those on the slab with its adsorbate, and any that ran out of memory. The references' had like inputs, and are left out with their warnings. The first steps were stopped after six on purpose, which the DFT code can call a failure.", "run_times": ["search for poses with the learned potential PET-MAD-S 1.6.0 and D3 (147 atoms): 778 s on 16 vCPUs (Intel Xeon).", "r²SCAN+rVV10 first steps from several poses in the DFT code, 5 runs (147 atoms): 91 to 338 s each on 8 vCPUs (AMD EPYC).", "r²SCAN+rVV10 relaxation, 9 runs (147 atoms): 63 to 314 s each on 8 vCPUs (AMD EPYC, Intel Xeon).", "relaxations with a learned potential, and not DFT (147 atoms): 10 s on one shared H100.", "r²SCAN+rVV10 single point (147 atoms): 188 s on 8 vCPUs (AMD EPYC).", "rev-vdW-DF2 and RPBE single points (147 atoms): 36 s on 8 vCPUs (AMD EPYC).", "HSE06 single point (147 atoms): 13 s on one H200.", "ωB97M-V single point (147 atoms): 23 s on one H200."]}